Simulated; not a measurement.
{"formula": "Zr3SBr7", "space_group": "P3m1", "property": "refractive index and optical absorption", "method": {"name": "r²SCAN+rVV10 by independent particles, moved to HSE06's gap, without excitons, local fields, phonons or spin–orbit coupling", "program": "dft", "known_error": "We have no test on magnets, and in our tests on 54 other crystals with direct gaps over 1.2 eV, it missed the refractive index measured below the gap by 3% on average."}, "notes": ["In a magnet one shift for all transitions is crude, and those within an ion's own shell, which colour many such crystals, are missing. Its magnetic order, with its orbitals, has less symmetry than the given structure, and so adds to any difference between polarisations. Domains, or warmth, would average that part out. Local fields would lower the index and the absorption most for light polarised perpendicular to its layers. In our tests on four layered semiconductors, that index less the one within the layers was 0.2 to 0.6 too high, so a large birefringence may be half the real one, and a small one many times too small or of the wrong sign.", "The onsets share the error of HSE06's gap. We have no test on such magnets, and in our tests on 44 magnetic insulators of 3d metals HSE06 missed the measured gap by 0.7 eV on average.", "The remaining notes are on the crystal's structure and ground state.", "Without a U, the gap in r²SCAN+rVV10 of a compound with moments on an open d shell can be several times too narrow.", "r²SCAN+rVV10 can choose the wrong magnetic order, or give one to a crystal that really has none."], "caution": "Some of these results are doubtful; see the notes after them.", "structure": {"cell": {"a": 7.484, "c": 6.331}, "sites": [["Zr", "3d", 0.1464, 0.8536, 0], ["S", "1a", 0, 0, 0.2589], ["Br", "1b", "1/3", "2/3", 0.7585], ["Br", "3d", 0.5005, 0.4995, 0.2323], ["Br", "3d", 0.8313, 0.1687, 0.7322]], "relaxed_in": "r²SCAN+rVV10", "starting_structure": "a guess, made by putting other elements into a structure that a learned potential had relaxed, and scaling its cell"}, "values": {"refractive_index_at_long_wavelengths": 2.42, "electronic_permittivity": 5.87, "refractive_index_at_589_nm": 2.48, "refractive_index_at_589_nm_by_polarisation": {"across c": 2.57, "along c": 2.3}, "birefringence_at_long_wavelengths": 0.364, "birefringence_at_589_nm": 0.377, "abbe_number": null, "onset_of_direct_absorption_at_1_per_μm_eV": 1.48, "onset_above_band_gap_eV": 0.13, "onset_of_direct_absorption_at_10_per_μm_eV": 1.66, "direct_absorption_at_589_nm_per_μm": 5.9, "efficiency_of_an_ideal_solar_cell_0.5_μm_thick_by_direct_absorption_percent": 27.6}, "ground_state": {"method": "r²SCAN+rVV10", "program": "dft", "energy_above_hull_meV_per_atom": 26, "magnetic_order": "antiferromagnetic", "kind_of_order_is_decided_in_this_method": false}, "notes_on_the_results": {"notes": ["Every transition is moved up by 0.52 eV, which makes the least direct gap 1.48 eV, as in HSE06. The band gap in HSE06 is 1.35 eV, and without phonons nothing is absorbed between the two.", "The transition across r²SCAN+rVV10's least direct gap is forbidden or nearly so: its Kane energy 2|p|²/m is under 0.01 eV. No transition at that point up to 3.0 eV higher has a mean Kane energy of 1 eV.", "Some polarisation reaches 1 per μm at 1.48 eV, and at 1.68 eV all of them do, a spread of 0.21 eV. By axis, it is first reached at 1.48 eV across c and 1.68 eV along c.", "Up to 8 eV, the mean ε₂, smoothed by 0.1 eV, has peaks of 2.1 at 1.7 eV, 5.9 at 2.9 eV, 4.4 at 4.5 eV and 6.8 at 7.6 eV.", "Light of 589 nm lies above the direct gap, so the index there is the real part of a complex one, which we haven't tested and which can change fast with the wavelength. The mean index rises by 0.1011 from 656 to 486 nm, for an Abbe number of 14.6, which doesn't count, since the crystal absorbs at or near those wavelengths.", "Sunlight (AM1.5G) offers 34.7 mA/cm² above the band gap of 1.35 eV, of which a film 500 nm thick on a mirror, with no reflection at its front, absorbs 28.6 by direct transitions. With only the radiative loss of a perfect absorber with that gap, a film's efficiency would be 27.6%.", "The order of its spins splits polarisations that the given structure makes alike, so the spread of the onsets is unsure, and the birefringence may owe something to that order.", "The remaining notes are on the crystal's structure and ground state.", "The magnetic order is undecided, since the lowest states are too close to rank with confidence.", "The gap depends on the order: in r²SCAN+rVV10 and on the same k-points, another state, with a net moment of 3.0 μB per formula unit, has a gap that is 0.06 eV narrower."]}, "run_times": {"this_property": ["HSE06 single point with band energies (22 atoms, 18 k-points, bands at 6 k-points, spin-polarised): 68 s on 32 vCPUs (Intel Xeon).", "r²SCAN+rVV10 single point with independent-particle optics (22 atoms, 72 k-points, 230 bands, k·p interpolation between the k-points, spin-polarised): 3.5 min on 16 vCPUs (Intel Xeon).", "r²SCAN+rVV10 single point with independent-particle optics (22 atoms, 72 k-points, 1 k-point for the optics, 64 empty bands, spin-polarised): 1.7 min on 16 vCPUs (Intel Xeon).", "Together these used 2.0 vCPU-hours."]}}